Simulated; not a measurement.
{"formula": "BaZn2As2", "space_group": "Pnma", "property": "point defect", "of": {"defect": "As on Zn's site", "site": ["Zn", "4c", 0.048, 0.25, 0.6172]}, "method": {"name": "r²SCAN supercell at one k-point, searched from several starting structures in PBEsol, corrected for its size, and set against HSE06's band edges", "program": "VASP 6.6.1, with our DFT code for the band edges and the permittivity, and pydefect 0.10.1 for the correction", "known_error": "This sort of defect wasn't checked systematically, but donors' levels deeper than 0.1 eV were 0.4 eV from measured ones on average, and anion vacancies' 0.6 eV; formation energies were 0.5 eV off for Schottky and Frenkel pairs, nearly all in halides, and a like calculation of neutral oxygen vacancies was 0.8 eV off."}, "caution": "Some of these results are doubtful; see the notes after them.", "structure": {"cell": {"a": 10.032, "b": 4.246, "c": 10.874}, "sites": [["Ba", "4c", 0.247, 0.25, 0.3262], ["Zn", "4c", 0.048, 0.25, 0.6172], ["Zn", "4c", 0.099, 0.25, 0.0505], ["As", "4c", 0.3504, 0.25, 0.0399], ["As", "4c", 0.4788, 0.25, 0.6595]], "relaxed_in": "r²SCAN", "starting_structure": "a measured one from the Crystallography Open Database"}, "values": {"host_band_gap_eV": 0.78, "stable_charges": [1, 0, -1], "transition_levels": [{"charges": "+1/0", "above_valence_band_eV": 0.27, "below_conduction_band_eV": 0.51}, {"charges": "0/-1", "above_valence_band_eV": 0.38, "below_conduction_band_eV": 0.4}], "formation_energy_with_fermi_level_at_valence_band_top_eV": {"+1": 1.34, "0": 1.61, "-1": 1.99}, "formation_energy_with_fermi_level_in_mid_gap_eV": 1.6, "growth_for_these_energies": {"favours_the_defect": "most", "chemical_potentials_from_elements_at_0_K_eV": {"As": -0.07, "Zn": -0.57}, "in_equilibrium_with": ["solid BaAs₃ from the Materials Project", "solid Ba₃As₁₄ from the Materials Project"]}, "opposite_growth": {"chemical_potentials_from_elements_at_0_K_eV": {"As": -1.14, "Zn": -0.1}, "in_equilibrium_with": ["solid BaZn₁₃ from the Materials Project", "solid Ba₂ZnAs₂ from the Materials Project"], "adds_to_formation_energy_eV": 1.54}, "unpaired_electrons": {"+1": 0, "0": 1, "-1": 0}, "capture_of_a_carrier": {"charge_before": 0, "captures": "electron", "zero_phonon_line_eV": 0.4, "relaxation_energy_eV": 0.38, "mean_phonon_energy_meV": 15, "huang_rhys_factor": 25.2, "classical_barrier_to_nonradiative_capture_eV": 0.0, "emission_peak_if_radiative_eV": null, "emission_width_at_300_K_eV": null}}, "ground_state": {"method": "r²SCAN", "program": "our DFT code", "energy_above_hull_meV_per_atom": 0, "magnetic_order": "none"}, "notes_on_the_results": {"notes": ["Charges from +3 to −1 were calculated, in a supercell of 60 atoms whose images lie 10.0 Å apart. There, at one mean-value k-point, away from Γ, VASP relaxed 19 defect structures with PBEsol, and then, with r²SCAN, the best at each charge that the defect held. A relaxation stops, often at its first step in the second functional, once it is predicted to gain under 4 meV more in the first or 8 meV in the second, and that gain is counted. One that runs out of steps may have up to 50 meV left. The size correction (after Kumagai and Oba) uses a static permittivity of 19 to 24 by axis, from our DFT code's perturbation theory with r²SCAN. That functional gives this crystal a direct gap of only 0.54 eV, so the permittivity is a rough one, from a coarse k-mesh that avoids the points of high symmetry. Of two sites it is on the one that is lowest at a charge of +3, by 0.02 eV in PBEsol. Its other charges were started only there, and on another site its levels may differ.", "Aligned by the mean electrostatic potential, HSE06's valence-band top lies 0.17 eV below r²SCAN's, and its conduction-band bottom 0.10 eV above r²SCAN's, whose gap is 0.51 eV with the supercell's settings. Unless it is said below, a deep level stays put while those edges move, so its depth changes by that edge's shift.", "At a charge of +1, it has 4 As at 2.59 to 2.67 Å, where Zn had 4 As at 2.50 to 2.62 Å. At a charge of 0, with one unpaired electron and 44% of the atoms' spin on two As, it has 3 As at 2.56 to 2.61 Å, where Zn had 4 As at 2.50 to 2.62 Å (of which 1 As is now 3.54 Å away), and lies 0.8 Å off the site. At a charge of −1, it has 3 As at 2.64 Å, where Zn had 4 As at 2.50 to 2.62 Å (of which 1 As is now 3.46 Å away), and lies 0.6 Å off the site.", "At a charge of 0 the defect can capture an electron from the conduction-band bottom, which frees 0.40 eV. The atoms then move, by 4.8 amu^½ Å in mass-weighted distance, and give 0.38 eV to phonons, so the emission peaks at 0.01 eV. Of that relaxation, 0.07 eV is the correction for the cell's size, mostly for the ions' polarisation beyond it. The motion and its forces are only those within the cell. By the forces that set off that motion, the phonons' mean energy is 15 meV, and so the Huang–Rhys factor is 25. That makes the band 0.18 eV wide at half its height in the cold, and 0.34 eV at 300 K. The two states' parabolas cross 0.00 eV up, which is the classical barrier to capture without light. Any error in HSE06's gap passes into these energies. Stiff modes rule the phonons' mean energy, so the Huang–Rhys factor is a lower bound. By these energies so much of what the capture frees goes to phonons that it would hardly give light, so its peak and width are only for information. In our tests in GaN, this method's emission peaks were 0.15 to 0.9 eV too low.", "The charge 0 is stable by only 0.06 eV, which is within this method's error, so it may not be stable at all. Only the nearest neighbours are listed, so longer bonds may be left out.", "The remaining notes are on the crystal's structure and ground state.", "Learned potentials relaxed some other structures of this formula and put them higher, and DFT didn't calculate them, so one may still be lower.", "At its size, the gap in r²SCAN is typically 20 to 40% too narrow, by our tests, and can be under half the real one."]}, "run_times": {"this_property": ["Our DFT code, r²SCAN single point (20 atoms, 24 k-points): 17 s on 4 vCPUs (Intel Xeon 6975P-C).", "Our DFT code, HSE06 single point (20 atoms, 32 k-points): 1.8 min on 32 vCPUs (AMD EPYC).", "Our DFT code, r²SCAN single point with band energies (20 atoms, 63 k-points, bands at 4 k-points): 18 s on 4 vCPUs (AMD EPYC 9R45).", "Our DFT code, r²SCAN DFPT permittivity and Born charges with their ground state (20 atoms, 20 k-points): 46 s on one H100 GPU.", "Our DFT code, r²SCAN DFPT Γ-point phonons with their ground state (20 atoms, 20 k-points): 24 min on 16 vCPUs (AMD EPYC).", "pydefect, finite-size charge corrections, 26 runs: 2 to 3 s each on 4 vCPUs, summing to 68 s.", "Its runs, timed or not, include those on the perfect crystal, and any on an element, but not those behind its hull of competing phases."]}}